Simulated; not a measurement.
{"formula": "CuSCN", "space_group": "Pbca", "property": "relaxed structure and ground state", "method": {"name": "r²SCAN-L", "program": "VASP 6.6.1", "in_general": "The crystal is relaxed with density functional theory in VASP, a plane-wave PAW code, using r²SCAN-L, a meta-GGA functional that takes the density's Laplacian in place of the orbitals' kinetic energy, with spin. DFT starts from a learned potential's guess (PET-MAD or PET-OMat) where that lies near the starting structure, and from the starting structure too where the guess goes far. A few collinear magnetic orders are tried wherever a moment survives, and the relaxation keeps the starting symmetry unless such an order lowers it. All this is at 0 K, for perfectly ordered crystals, without zero-point energy, spin–orbit coupling, a Hubbard U or long-range dispersion forces. VASP gives the energies, forces and stresses, and our own optimiser moves the atoms and the cell, with the stress corrected for the finite cutoff. With moments it converges badly in VASP at these settings. In our tests on 16 small magnets a tenth of its runs failed, and only four crystals had a result after four or more hours on 16 CPUs. Four elements that it doesn't take here converged in it to energies that seem too low by over 0.1 eV per atom, and a compound could do the same.", "caveats": ["In our tests this functional took one or more elements, which it isn't run on, to energies that seem too low by over 0.1 eV per atom. A compound could do the same."]}, "values": {"volume_Å3_per_atom": 16.28, "density_g_per_cm3": 3.1, "formation_energy_eV_per_atom": 0.14, "band_gap_eV": 2.48, "least_direct_gap_eV": 2.5, "magnetic_order": "none"}, "structure": {"cell": {"a": 6.589, "b": 11.004, "c": 7.186}, "sites": [["Cu", "8c", 0.1359, 0.184, 0.1534], ["C", "8c", 0.1397, 0.5773, 0.7952], ["N", "8c", 0.1183, 0.0199, 0.2326], ["S", "8c", 0.1745, 0.7159, 0.8816]], "relaxed_in": "r²SCAN-L", "starting_structure": "a calculated one from the Materials Project", "before_relaxation": {"space_group": "Pbca", "cell": {"a": 6.659, "b": 11.005, "c": 7.223}, "sites": [["Cu", "8c", 0.1363, 0.1841, 0.1561], ["C", "8c", 0.1397, 0.5782, 0.7954], ["N", "8c", 0.118, 0.0194, 0.2319], ["S", "8c", 0.1738, 0.7165, 0.8825]]}}, "notes_on_the_results": {"notes": ["Relaxed CuSCN: space group Pbca, 32 atoms in the primitive cell, 16.28 Å³ per atom, 3.10 g/cm³", "Neighbours: Cu has 1 N at 1.90 Å and 3 S at 2.34 Å [CuNS₃ tetrahedron, angles 103 to 115°]. C has 1 N at 1.17 Å and 1 S at 1.66 Å (N–C–S 179°). N has 1 C at 1.17 Å and 1 Cu at 1.90 Å (C–N–Cu 168°). S has 1 C at 1.66 Å and 3 Cu at 2.34 Å. The shortest Cu–Cu distance is 3.58 Å.", "Formation energy: 0.140 eV per atom, from fcc Cu (space group Fm-3m), graphite (space group P6_3/mmc), N₂ molecules and orthorhombic S₈ (space group Fddd).", "Magnetism: no moments survive from a start with parallel spins.", "Band gap (r²SCAN-L): 2.48 eV, indirect, from Γ to a point near k = (0, 0.5, 0.41). The least direct gap is 2.50 eV, at Γ. Here k is in the reciprocal axes of the conventional cell."]}, "run_times": {"this_calculation": ["The learned potential PET-MAD, first guess at the structure, which DFT may not use (32 atoms): 11 s on 4 vCPUs (Intel Xeon).", "VASP, r²SCAN-L single point (32 atoms, 12 k-points, spin-polarised, light settings): 10 min on 4 vCPUs (Intel Xeon).", "VASP, r²SCAN-L single point (32 atoms, 36 k-points): 9.2 min on 16 vCPUs (AMD EPYC).", "The learned potential PET-OMat, finite-difference Hessian to precondition DFT's relaxation (32 atoms): 9 s on 4 vCPUs (Intel Xeon).", "VASP, r²SCAN-L relaxation (32 atoms, 12 k-points, 6 steps): 27 min on 16 vCPUs (AMD EPYC).", "VASP, r²SCAN-L single point with band energies (32 atoms, 18 k-points, bands at 67 k-points): 21 min on 16 vCPUs (AMD EPYC).", "Together these used 16 vCPU-hours."]}}